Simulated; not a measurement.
{"material": "amorphous Hf₇₉Zr₁₅Ba₆ oxide", "family": "optical oxide films and glasses", "design": {"base": "Hf", "second": "Ba", "second_percent": 6, "third": "Zr", "third_percent": 15, "fourth": null, "fourth_percent": 0}, "nominal_atomic_percent": {"Ba": 2.04, "Hf": 26.87, "O": 65.99, "Zr": 5.1}, "method": "One cell of this glass, which learned potentials quenched from the melt and DFT then relaxed. One cell's values scatter about the glass's. Springs kept the hot anions from pairing. So fast a quench leaves more disorder than a real glass has, and the composition may really crystallise or unmix. VASP then calculated the cells in r²SCAN+rVV10 at one k-point, without spin. A cell counts as relaxed if no force is over 0.15 eV/Å. A learned potential proposes how the ions follow a strain or a field, and directions in which it slides are pinned. That can leave one cell's modulus a fifth too high. The moduli are Voigt's averages, an upper bound. Neighbours are counted within 1.32 times the cation's usual distance to its three nearest anions, and their means are over the cations. The mean bond length averages each kind of bond's median. The formation energy is from the elements' crystals and molecules, whose runs had their own cutoff and k-meshes, with no correction. The electrons' responses are plain r²SCAN's. The spectrum is of independent electrons on a finer mesh, with the empty bands raised by HSE06's shift. Tauc's line is fitted where α is 30,000 to 200,000 per cm, and no gap is given where it ends well below the cells' lowest transitions. The index is at 633 nm, from ε∞ in a finite field, with that spectrum's dispersion.", "check_against_measurements": {"summary": "Against measurements on dense films and bulk glasses of oxides and oxynitrides, this method's mean error, and its root-mean-square error in a change, were: density 1% low and 5% (45 cases); Young's modulus 18% low and 21% (29 cases); index 1% high and 3% (34 cases); dielectric constant κ 3% low and 37% (76 cases); Tauc gap 13% low and 23% (31 cases, and 1 with no value). Over amorphous materials of all sorts, they were 1% high and 2% for 50 bond lengths, and 1% high and 13% for 53 coordination numbers. No formation energy or thermal conductivity was compared.", "properties": {"density": {"bar": "met", "least_change_taken_as_resolved": "12%"}, "Young's modulus": {"bar": "missed, with an error in a change of 21% (23% among films), against a bar of 11% and 64% for predicting no change", "least_change_taken_as_resolved": "26%"}, "refractive index": {"bar": "missed, with an error in a change of 4.1% among films, against a bar of 3.5% and 19% for predicting no change", "least_change_taken_as_resolved": "7%"}, "dielectric constant κ": {"bar": "missed, with an error in a change of 37% (45% among films), against a bar of 15% and 90% for predicting no change", "least_change_taken_as_resolved": "57%"}, "Tauc gap": {"bar": "missed, with an error in a change of 23%, against a bar of 9% and 39% for predicting no change", "least_change_taken_as_resolved": "26%"}, "mean bond length": {"bar": "missed, with an error in a change of 2.7% among films, against a bar of 2% and 22% for predicting no change", "least_change_taken_as_resolved": "4%"}, "mean coordination number": {"bar": "missed, with an error in a change of 13% (15% among films), against a bar of 10% and 69% for predicting no change", "least_change_taken_as_resolved": "17%"}}}, "atoms_in_the_cell": {"Ba": 2, "Hf": 27, "O": 66, "Zr": 5}, "density_g_per_cm3": 8.569, "youngs_modulus_gpa": 131.806, "mean_coordination": 6.5, "mean_bond_length_angstrom": 2.173, "formation_energy_ev_per_atom": -3.699, "static_dielectric_constant": 18.632, "refractive_index": 2.084, "tauc_gap_ev": 5.317, "bulk_modulus_gpa": 136.355, "shear_modulus_gpa": 49.222, "electronic_dielectric_constant": 4.218, "hse06_gap_between_levels_at_gamma_ev": 5.15, "failures": [], "structure_from_the_learned_potential": {"cubic_cell_side_angstrom": 10.891, "positions_angstrom": {"Ba": [[2.288, 0.383, 2.659], [1.825, 5.373, 7.91]], "Hf": [[6.249, 0.475, 3.971], [3.486, 8.414, 9.04], [5.486, 9.055, 1.747], [10.646, 4.883, 1.918], [1.196, 1.509, 7.784], [4.82, 0.544, 9.852], [9.61, 3.704, 7.404], [8.199, 5.099, 10.49], [6.134, 2.846, 1.181], [9.797, 0.225, 4.249], [7.246, 8.786, 5.955], [4.598, 3.73, 5.035], [10.874, 9.846, 10.826], [2.867, 4.632, 2.398], [1.161, 8.996, 6.32], [8.967, 10.718, 8.008], [6.202, 6.128, 7.612], [1.089, 7.843, 3.38], [8.551, 7.87, 2.171], [4.204, 0.449, 6.591], [5.952, 5.858, 2.719], [8.104, 3.56, 4.33], [1.519, 3.111, 4.931], [9.93, 2.201, 10.287], [2.384, 2.509, 10.615], [6.599, 2.769, 8.158], [9.298, 7.421, 8.207]], "O": [[4.828, 6.865, 8.847], [7.25, 9.809, 2.646], [4.288, 5.346, 3.825], [5.523, 7.725, 3.477], [0.611, 0.94, 0.153], [0.349, 9.481, 4.37], [6.234, 3.666, 3.364], [7.763, 6.588, 9.23], [6.132, 4.646, 9.149], [6.182, 1.167, 2.134], [8.168, 2.178, 0.725], [5.445, 7.564, 6.224], [3.139, 2.897, 3.624], [10.042, 5.504, 8.26], [4.211, 8.734, 0.183], [0.797, 2.948, 9.36], [2.513, 1.507, 6.219], [10.437, 7.623, 6.409], [3.0, 8.399, 2.786], [0.581, 3.246, 6.751], [5.902, 2.217, 10.191], [3.011, 9.845, 5.731], [10.185, 8.972, 9.072], [1.504, 6.263, 1.894], [5.726, 4.461, 6.577], [8.691, 10.416, 5.921], [3.324, 3.958, 9.548], [5.743, 10.087, 5.589], [6.202, 10.341, 0.155], [10.222, 6.794, 3.249], [4.647, 10.196, 3.267], [0.777, 8.871, 1.594], [7.668, 5.704, 3.875], [3.626, 1.022, 0.472], [9.577, 4.582, 5.499], [4.435, 10.035, 8.309], [6.642, 4.848, 0.896], [9.944, 4.097, 0.184], [1.1, 4.573, 3.657], [4.157, 6.15, 1.387], [7.896, 3.083, 6.524], [2.169, 7.981, 7.677], [6.764, 7.409, 1.435], [8.341, 8.238, 4.335], [2.679, 1.101, 9.018], [9.199, 0.22, 10.174], [9.676, 0.144, 2.323], [8.435, 3.465, 9.159], [9.954, 1.702, 8.161], [8.061, 1.488, 4.186], [1.473, 3.627, 1.226], [0.383, 10.611, 7.224], [9.086, 9.09, 0.77], [7.354, 0.884, 8.236], [7.861, 8.951, 7.85], [0.33, 1.54, 4.395], [9.419, 3.748, 2.929], [2.174, 7.495, 5.031], [7.918, 6.764, 6.608], [2.757, 6.558, 10.104], [4.905, 1.734, 7.939], [1.832, 9.085, 10.194], [2.952, 4.182, 5.951], [9.197, 6.247, 1.031], [5.151, 1.695, 5.173], [4.198, 3.638, 1.077]], "Zr": [[2.49, 7.766, 0.813], [4.089, 8.381, 4.722], [7.999, 0.15, 1.062], [4.481, 5.295, 10.369], [9.266, 6.501, 5.045]]}}, "structure_relaxed_by_dft": {"cubic_cell_side_angstrom": 10.858, "positions_angstrom": {"Ba": [[2.28, 0.377, 2.674], [1.816, 5.373, 7.884]], "Hf": [[6.257, 0.448, 3.971], [3.487, 8.391, 9.009], [5.471, 9.018, 1.731], [10.611, 4.873, 1.906], [1.196, 1.511, 7.762], [4.807, 0.546, 9.808], [9.583, 3.685, 7.393], [8.16, 5.083, 10.454], [6.093, 2.823, 1.192], [9.775, 0.204, 4.228], [7.228, 8.746, 5.934], [4.581, 3.708, 5.019], [10.848, 9.829, 10.818], [2.858, 4.633, 2.393], [1.151, 8.973, 6.295], [8.932, 10.688, 7.993], [6.194, 6.116, 7.595], [1.096, 7.793, 3.37], [8.523, 7.857, 2.169], [4.189, 0.442, 6.555], [5.938, 5.84, 2.71], [8.072, 3.542, 4.328], [1.501, 3.119, 4.915], [9.896, 2.203, 10.258], [2.376, 2.506, 10.597], [6.561, 2.773, 8.134], [9.274, 7.404, 8.189]], "O": [[4.803, 6.833, 8.816], [7.238, 9.758, 2.631], [4.271, 5.334, 3.818], [5.542, 7.701, 3.477], [0.627, 0.956, 0.156], [0.342, 9.441, 4.351], [6.202, 3.654, 3.347], [7.722, 6.573, 9.189], [6.123, 4.635, 9.129], [6.165, 1.144, 2.142], [8.117, 2.177, 0.718], [5.419, 7.529, 6.218], [3.122, 2.891, 3.619], [10.0, 5.487, 8.263], [4.2, 8.726, 0.161], [0.788, 2.954, 9.33], [2.508, 1.515, 6.198], [10.411, 7.593, 6.395], [3.01, 8.354, 2.775], [0.581, 3.237, 6.735], [5.872, 2.221, 10.156], [2.976, 9.834, 5.688], [10.167, 8.945, 9.053], [1.494, 6.242, 1.867], [5.717, 4.441, 6.56], [8.624, 10.395, 5.89], [3.319, 3.936, 9.505], [5.704, 10.027, 5.565], [6.191, 10.311, 0.151], [10.185, 6.766, 3.223], [4.643, 10.153, 3.254], [0.781, 8.848, 1.606], [7.642, 5.681, 3.882], [3.639, 1.034, 0.488], [9.565, 4.554, 5.489], [4.427, 10.004, 8.265], [6.609, 4.821, 0.895], [9.903, 4.082, 0.186], [1.099, 4.605, 3.658], [4.153, 6.149, 1.388], [7.872, 3.059, 6.499], [2.164, 7.969, 7.652], [6.74, 7.379, 1.417], [8.343, 8.224, 4.319], [2.681, 1.091, 9.0], [9.181, 0.226, 10.142], [9.678, 0.123, 2.297], [8.401, 3.444, 9.13], [9.925, 1.696, 8.133], [8.054, 1.481, 4.149], [1.455, 3.611, 1.236], [0.362, 10.589, 7.186], [9.051, 9.057, 0.747], [7.319, 0.879, 8.23], [7.838, 8.922, 7.827], [0.329, 1.531, 4.383], [9.39, 3.738, 2.928], [2.171, 7.461, 5.024], [7.9, 6.75, 6.579], [2.744, 6.537, 10.07], [4.882, 1.73, 7.904], [1.822, 9.063, 10.161], [2.94, 4.176, 5.938], [9.16, 6.232, 1.017], [5.143, 1.677, 5.143], [4.159, 3.636, 1.07]], "Zr": [[2.48, 7.752, 0.805], [4.088, 8.354, 4.707], [7.969, 0.147, 1.051], [4.467, 5.276, 10.335], [9.251, 6.462, 5.025]]}}, "run_times": ["melt and quench on the learned potential PET-MAD-S 1.6 (with VASP's single points, to correct its pressure), 6 runs (100 atoms): 5,580 to 8,478 s each on 4 vCPUs (AMD EPYC, Intel Xeon).", "r²SCAN+rVV10 relaxation in VASP, 6 runs (100 atoms): 361 to 702 s each on 16 vCPUs (AMD EPYC, Intel Xeon).", "r²SCAN response to a field in VASP, 4 runs (100 atoms): 1,710 to 2,847 s each on 16 vCPUs (AMD EPYC).", "r²SCAN+rVV10 force constants in VASP, 4 runs (100 atoms): 523 to 1,090 s each on 16 vCPUs (AMD EPYC).", "r²SCAN+rVV10 elastic constants in VASP, 4 runs (100 atoms): 987 to 1,165 s each on 16 vCPUs (AMD EPYC).", "HSE06 levels in VASP, 4 runs (100 atoms): 317 to 374 s each on 16 vCPUs (AMD EPYC).", "r²SCAN optical spectrum in VASP, 4 runs (100 atoms): 516 to 1,003 s each on 16 vCPUs (AMD EPYC, Intel Xeon).", "r²SCAN+rVV10 elastic constants in VASP, with no result, 2 runs: 1,233 to 1,470 s each on 16 vCPUs (AMD EPYC)."]}